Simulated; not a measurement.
{"formula": "Ba5Au2O8", "space_group": "I4/mmm", "property": "band gap under pressure", "method": {"name": "r²SCAN, from cells of slightly less and more volume with the shape and atoms relaxed, at 0 K", "program": "dft", "known_error": "In our tests of r²SCAN on nine mostly stiff crystals without moments, the gap's dE/d ln V was on average 1.0 eV from the measured one and its dE/dP 7 meV per GPa, though a soft crystal's error per GPa can be many times that."}, "notes": ["The slopes leave out spin–orbit coupling, which can change them.", "The remaining notes are on the crystal's structure and ground state.", "In our tests on compounds of Rh, Ir, Pd, Pt or Au with oxygen or a halogen, the gap in r²SCAN was typically 30 to 50% narrower than HSE06's, which may itself be too wide."], "caution": "Some of these results are doubtful; see the notes after them.", "structure": {"cell": {"a": 8.662, "c": 7.01}, "sites": [["Ba", "2a", 0, 0, 0], ["Ba", "8h", 0.2775, 0.2775, 0], ["Au", "4d", 0, 0.5, 0.25], ["O", "16n", 0, 0.2647, 0.2352]], "relaxed_in": "r²SCAN", "starting_structure": "a calculated one, made by putting other elements into a structure from the Materials Project or the Crystallography Open Database and relaxing it with the learned potential PET-OMat"}, "values": {"gap_slope_with_pressure_meV_per_GPa": -5.0, "gap_slope_with_log_volume_eV": 0.44, "least_direct_gap_slope_with_log_volume_eV": 0.44, "hydrostatic_bulk_modulus_GPa": 89.0}, "ground_state": {"method": "r²SCAN", "program": "dft", "energy_above_hull_meV_per_atom": 0, "band_gap_eV": 1.67, "band_gap_with_spin_orbit_eV": 1.67, "magnetic_order": "none"}, "notes_on_the_results": {"notes": ["With 2% less and more volume (steps of 0.02 in ln V), and the shape and atoms relaxed, the pressure changes by +1.87 and −1.69 GPa, which is a bulk modulus of 89.0 GPa. Each 1% of volume changes a by 0.31% and c by 0.38%.", "The r²SCAN gap changes by −10 meV when squeezed and by +8 meV when stretched, so dE/d ln V is 0.44 eV and dE/dP is −5.0 meV per GPa.", "The gap stays direct, so the least direct gap has nearly the same slope.", "A slope of under 1 eV in the volume is within the method's error, so even its sign is unsure."]}, "run_times": {"this_property": ["r²SCAN relaxation in a fixed cell, 5 runs (15 atoms, 192 k-points): from 10 s (2 steps) to 16 s (4 steps) on 16 vCPUs (AMD EPYC), summing to 62 s.", "r²SCAN single point with band energies, 3 runs (15 atoms, 32 k-points): from 11 s (bands at 13 k-points) to 14 s (bands at 25 k-points) on 4 vCPUs (AMD EPYC), summing to 37 s.", "Together these used 19 vCPU-minutes."]}}